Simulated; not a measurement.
{"material": "amorphous SiO₂/largely crystalline HfO₂ with an oxide layer of 75% Zr and 25% Na", "family": "dipole layers between amorphous silica and largely crystalline hafnia", "design": {"dopant": "Zr", "codopant": "Na", "share": 25}, "added_cations_1e14_per_cm2": {"Na": 1.81, "Zr": 5.44}, "method": "Learned potentials made this structure. NEP89 quenched the two films, and PET-MAD relaxed them, and then, with every mass set to 25 u, melted the middle of the stack at 5000 K, held it at 3200 K for 4.5 ps, cooled it to 1400 K in 9 ps and then to 100 K, and relaxed it. r²SCAN at 500 eV (PAW, Γ point, dipole correction) then relaxed it for up to 12 steps, towards 0.12 eV/Å. Atoms tagged 0 stayed where the potentials put them, and those tagged 2 moved as one body. The undoped stacks' and crystalline oxides' values were calculated beforehand in the DFT code, with the same PAW files. A threshold shift is the vacuum step of a blank, which is the same stack with a layer of HfO₂, less this stack's.", "check_against_measurements": "This method missed its check: for six elements, differences between mean shifts were 0.32 V off, where 0.25 was allowed and predicting no change gives 0.44. That supports a large change's direction, and not its size. The other quantities are unchecked. No measured shift was compared for Na. No measured shift was compared for Zr.", "limits": "There is no silicon channel, gate metal or fixed charge, and the layer was put at the interface by hand. The potentials have no explicit long-range electrostatics. PET-MAD's energies favour large dipoles more than r²SCAN's do, so it probably exaggerates differences between layers. The slab's free faces can set its gap. The melt's height is fixed by an assumed volume for each oxide, which the added thickness mostly repeats.", "note": "This is one small glass. Its step scatters from glass to glass by 0.6 to 1.2 V, depending on the layer, so only the mean of many is a prediction. A state's shares are as the DFT code divides it among the atoms, and another division would give other shares.", "zero_of_the_shifts": "The blank only adds HfO₂ to HfO₂, which should shift nothing, yet its vacuum step lies 0.26 ± 0.05 V from that of the stack with no layer, for an unknown cause. So the zero of these shifts is unsure by about that much, and those from the blank were mostly more negative than the measured ones.", "threshold_shift_of_all_cells_V": {"mean": -0.462, "standard_error": 0.076, "cells": 128, "mean_from_the_stack_with_no_layer": -0.198}, "r2SCAN": {"vacuum_step_hafnia_less_silica_eV": 0.283, "slab_gap_eV": 3.88, "highest_filled_state_shares": {"Si": 0.0, "O": 0.95, "Hf": 0.05, "Zr": 0.0, "Na": 0.0}, "lowest_empty_state_shares": {"Si": 0.02, "O": 0.31, "Hf": 0.07, "Zr": 0.59, "Na": 0.0}, "threshold_shift_V": -0.68, "largest_force_left_eV_per_angstrom": 0.105, "dopants": {"Na": {"effective_coordination_number": 6.14, "oxygen_bond_angstrom": 2.424, "share_of_its_oxygens_on_Si": 0.5, "share_of_its_oxygens_on_Hf": 0.58}, "Zr": {"effective_coordination_number": 5.28, "oxygen_bond_angstrom": 2.093, "share_of_its_oxygens_on_Si": 0.55, "share_of_its_oxygens_on_Hf": 0.52}}, "Si_O_Si_bridges": 39, "oxygens_on_one_Si": 18, "O_O_bonds": 0}, "structure_from_the_learned_potentials": {"cell_angstrom": [10.5, 10.5, 30.0], "elements": "Si O O Si Si Si Si O O Si Si O Si O O O O O O Si O O Si O O O O Si O Si O Si O O O O O O Si O O O Si O Si O Si Si O Si O Si Si O O Si O O O O O O O Si O Si O O O O O O O O O O Hf O O O O O O Hf Hf O Hf Hf Hf Hf O Hf O O Hf Hf Hf O O O O O O Hf Hf O O O O O O O Hf O O Hf O O O O O Hf O Hf O O O O O O O Hf O Hf O Hf Hf O O O Hf O Hf Hf Zr Zr O O Zr O O Zr O Zr Zr O O O Na O Na O O O O", "tags": "111001111100101010001101100110101000101010111000011100101001101101110101111211211211111112111211211121221121112122111221211122121221121121112211111111111111111111111", "positions_angstrom": [[9.137, 1.78, 14.575], [4.751, 5.084, 10.414], [2.585, 9.232, 11.926], [3.596, 3.694, 6.689], [5.059, 10.08, 8.509], [8.977, 4.502, 11.581], [6.152, 8.811, 15.35], [7.264, 3.639, 17.556], [2.83, 5.407, 15.411], [1.47, 10.32, 12.515], [6.963, 6.134, 8.276], [6.933, 4.547, 8.567], [9.214, 9.999, 11.091], [4.485, 0.013, 5.298], [4.068, 7.555, 10.622], [4.47, 0.942, 7.812], [7.655, 8.507, 14.875], [0.477, 1.61, 7.956], [4.698, 9.013, 7.361], [1.615, 8.083, 7.148], [10.237, 5.362, 16.882], [0.11, 5.966, 9.312], [4.222, 6.594, 6.642], [0.146, 4.302, 11.456], [8.14, 3.367, 10.831], [10.227, 4.294, 7.298], [6.672, 10.283, 8.675], [4.035, 9.054, 11.186], [4.066, 6.133, 12.807], [5.058, 1.201, 6.295], [8.776, 4.648, 13.154], [3.952, 9.093, 5.897], [9.886, 0.144, 9.763], [4.401, 7.62, 5.361], [2.312, 8.982, 5.938], [0.42, 6.954, 7.075], [9.103, 3.217, 15.519], [8.428, 6.353, 7.574], [4.459, 3.614, 9.782], [5.656, 6.439, 7.384], [10.461, 9.895, 12.138], [4.059, 3.789, 8.236], [3.194, 2.234, 12.181], [3.362, 2.973, 10.761], [7.245, 3.238, 9.481], [4.502, 2.638, 5.845], [7.608, 0.792, 7.776], [0.862, 3.185, 7.773], [8.03, 2.126, 8.648], [7.885, 7.21, 10.934], [1.627, 10.356, 14.094], [1.016, 4.974, 10.19], [9.959, 5.845, 7.814], [2.048, 3.235, 6.672], [8.78, 8.506, 10.636], [10.395, 0.1, 8.209], [6.852, 7.054, 9.655], [1.39, 3.783, 9.199], [3.802, 5.15, 6.04], [4.262, 9.98, 9.891], [4.634, 1.586, 12.585], [8.996, 0.065, 7.347], [1.165, 1.34, 17.656], [3.786, 6.096, 11.222], [0.916, 9.347, 7.948], [10.29, 3.777, 16.618], [5.791, 2.7, 9.937], [5.217, 9.372, 12.244], [6.688, 1.162, 6.46], [2.232, 5.698, 10.928], [2.917, 7.122, 7.556], [8.693, 5.826, 10.76], [3.195, 10.347, 20.418], [5.004, 4.653, 16.711], [9.688, 0.472, 15.359], [6.781, 0.206, 24.702], [5.238, 3.84, 18.658], [3.103, 10.143, 17.855], [8.711, 5.982, 23.062], [6.582, 3.11, 20.037], [1.985, 1.207, 11.863], [9.975, 3.942, 22.32], [0.272, 5.798, 14.2], [7.209, 9.638, 19.152], [8.303, 3.96, 19.223], [6.572, 5.523, 19.097], [2.541, 1.495, 19.19], [5.282, 6.713, 20.133], [0.209, 2.337, 21.415], [5.309, 5.783, 23.571], [9.198, 7.522, 20.917], [5.687, 2.167, 21.714], [4.077, 5.002, 19.86], [3.622, 9.374, 23.53], [4.906, 0.347, 17.012], [10.348, 5.9, 21.792], [7.648, 7.561, 22.355], [4.064, 2.372, 20.453], [3.246, 1.128, 15.762], [2.601, 3.247, 13.349], [6.693, 4.784, 24.545], [9.741, 5.43, 19.748], [0.413, 7.483, 22.826], [5.541, 9.825, 23.511], [1.221, 6.709, 15.978], [6.624, 8.27, 20.555], [7.455, 2.649, 22.612], [6.243, 6.068, 21.847], [5.061, 3.74, 14.42], [3.529, 7.636, 21.067], [2.033, 2.446, 22.446], [5.7, 0.435, 18.809], [2.785, 0.517, 22.274], [6.107, 7.853, 23.682], [7.127, 5.583, 15.152], [10.108, 7.297, 18.918], [3.572, 2.762, 17.883], [6.427, 0.238, 21.894], [4.667, 4.069, 22.548], [8.953, 10.073, 20.031], [3.555, 6.514, 24.073], [2.988, 4.035, 21.379], [1.592, 3.184, 20.036], [9.907, 0.966, 18.66], [8.59, 9.24, 22.973], [9.934, 0.774, 22.417], [1.136, 3.383, 15.735], [8.946, 2.37, 24.651], [9.891, 7.698, 15.549], [1.882, 5.608, 22.039], [4.502, 1.26, 23.098], [8.926, 9.309, 16.436], [2.152, 8.437, 15.772], [8.223, 0.898, 23.532], [4.476, 7.729, 18.615], [10.218, 9.321, 21.646], [8.348, 4.025, 23.746], [9.138, 2.341, 20.111], [0.831, 0.692, 20.212], [1.44, 7.12, 18.01], [2.505, 7.641, 22.829], [1.5, 9.572, 22.578], [3.553, 3.126, 15.86], [2.8, 8.56, 19.263], [6.805, 3.512, 15.62], [1.593, 10.373, 16.131], [8.384, 8.075, 18.071], [5.545, 10.203, 14.778], [6.233, 0.494, 12.917], [7.599, 7.187, 12.544], [8.243, 0.332, 17.677], [4.654, 5.711, 14.658], [7.917, 0.213, 11.803], [8.629, 6.532, 14.197], [0.699, 3.909, 13.674], [9.795, 3.032, 17.949], [7.521, 1.762, 14.261], [6.259, 9.207, 16.937], [3.533, 8.9, 14.044], [5.128, 7.609, 15.174], [6.424, 6.667, 17.214], [0.104, 9.555, 17.523], [0.893, 8.312, 20.13], [10.15, 2.217, 13.41], [5.514, 2.108, 16.348]]}, "structure_after_r2SCAN": {"cell_angstrom": [10.5, 10.5, 30.0], "elements": "Si O O Si Si Si Si O O Si Si O Si O O O O O O Si O O Si O O O O Si O Si O Si O O O O O O Si O O O Si O Si O Si Si O Si O Si Si O O Si O O O O O O O Si O Si O O O O O O O O O O Hf O O O O O O Hf Hf O Hf Hf Hf Hf O Hf O O Hf Hf Hf O O O O O O Hf Hf O O O O O O O Hf O O Hf O O O O O Hf O Hf O O O O O O O Hf O Hf O Hf Hf O O O Hf O Hf Hf Zr Zr O O Zr O O Zr O Zr Zr O O O Na O Na O O O O", "tags": "111001111100101010001101100110101000101010111000011100101001101101110101111211211211111112111211211121221121112122111221211122121221121121112211111111111111111111111", "positions_angstrom": [[9.04, 1.625, 14.502], [4.702, 4.969, 10.484], [2.549, 9.112, 11.87], [3.596, 3.694, 6.689], [5.059, 10.08, 8.509], [8.917, 4.421, 11.567], [6.051, 8.662, 15.326], [7.181, 3.468, 17.514], [2.738, 5.218, 15.396], [1.43, 10.187, 12.472], [6.963, 6.134, 8.276], [6.933, 4.547, 8.567], [9.193, 9.903, 11.054], [4.485, 0.013, 5.298], [4.025, 7.445, 10.566], [4.47, 0.942, 7.812], [7.558, 8.329, 14.881], [0.477, 1.61, 7.956], [4.698, 9.013, 7.361], [1.615, 8.083, 7.148], [10.132, 5.169, 16.812], [0.089, 5.957, 9.322], [4.222, 6.594, 6.642], [0.078, 4.221, 11.417], [8.048, 3.299, 10.846], [10.227, 4.294, 7.298], [6.672, 10.283, 8.675], [4.003, 8.942, 11.139], [4.013, 6.085, 12.824], [5.058, 1.201, 6.295], [8.726, 4.531, 13.137], [3.952, 9.093, 5.897], [9.871, 0.113, 9.758], [4.401, 7.62, 5.361], [2.312, 8.982, 5.938], [0.42, 6.954, 7.075], [9.004, 3.037, 15.47], [8.428, 6.353, 7.574], [4.416, 3.536, 9.779], [5.656, 6.439, 7.384], [10.424, 9.754, 12.107], [4.059, 3.789, 8.236], [3.115, 2.099, 12.109], [3.308, 2.826, 10.684], [7.204, 3.22, 9.464], [4.502, 2.638, 5.845], [7.608, 0.792, 7.776], [0.862, 3.185, 7.773], [8.03, 2.126, 8.648], [7.886, 7.148, 10.917], [1.591, 10.22, 14.049], [0.97, 4.942, 10.204], [9.959, 5.845, 7.814], [2.048, 3.235, 6.672], [8.804, 8.412, 10.555], [10.395, 0.1, 8.209], [6.828, 7.029, 9.655], [1.39, 3.783, 9.199], [3.802, 5.15, 6.04], [4.248, 9.912, 9.873], [4.542, 1.434, 12.531], [8.996, 0.065, 7.347], [1.079, 1.172, 17.6], [3.74, 6.019, 11.244], [0.916, 9.347, 7.948], [10.19, 3.584, 16.568], [5.758, 2.636, 9.878], [5.187, 9.216, 12.201], [6.688, 1.162, 6.46], [2.178, 5.631, 10.978], [2.917, 7.122, 7.556], [8.64, 5.734, 10.723], [3.08, 10.139, 20.374], [4.92, 4.489, 16.686], [9.561, 0.305, 15.282], [6.661, -0.005, 24.658], [5.156, 3.66, 18.623], [3.012, 9.967, 17.808], [8.591, 5.771, 23.018], [6.481, 2.928, 20.007], [1.91, 1.068, 11.787], [9.855, 3.731, 22.277], [0.22, 5.657, 14.158], [7.108, 9.46, 19.142], [8.205, 3.758, 19.184], [6.458, 5.339, 19.055], [2.437, 1.32, 19.152], [5.159, 6.52, 20.087], [0.092, 2.129, 21.383], [5.189, 5.571, 23.528], [9.08, 7.309, 20.881], [5.564, 1.972, 21.676], [3.972, 4.797, 19.829], [3.502, 9.162, 23.486], [4.819, 0.195, 17.001], [10.228, 5.688, 21.753], [7.528, 7.349, 22.312], [3.949, 2.164, 20.415], [3.166, 0.986, 15.728], [2.507, 3.128, 13.246], [6.574, 4.572, 24.502], [9.62, 5.231, 19.7], [0.294, 7.272, 22.782], [5.421, 9.614, 23.468], [1.14, 6.537, 15.954], [6.514, 8.067, 20.498], [7.335, 2.438, 22.568], [6.104, 5.871, 21.796], [4.963, 3.582, 14.394], [3.401, 7.431, 21.014], [1.913, 2.234, 22.403], [5.602, 0.283, 18.788], [2.666, 0.306, 22.23], [5.987, 7.642, 23.638], [7.02, 5.416, 15.099], [9.981, 7.118, 18.896], [3.468, 2.602, 17.854], [6.307, 0.027, 21.851], [4.547, 3.858, 22.505], [8.867, 9.866, 19.984], [3.435, 6.302, 24.03], [2.87, 3.835, 21.336], [1.477, 2.998, 20.0], [9.821, 0.776, 18.609], [8.47, 9.028, 22.929], [9.814, 0.563, 22.373], [1.036, 3.191, 15.682], [8.826, 2.158, 24.607], [9.804, 7.519, 15.54], [1.762, 5.397, 21.995], [4.382, 1.048, 23.054], [8.832, 9.15, 16.402], [2.06, 8.261, 15.727], [8.103, 0.687, 23.488], [4.348, 7.53, 18.558], [10.1, 9.11, 21.627], [8.228, 3.814, 23.703], [9.036, 2.134, 20.06], [0.735, 0.52, 20.155], [1.314, 6.942, 17.979], [2.385, 7.43, 22.786], [1.38, 9.361, 22.534], [3.453, 2.967, 15.85], [2.687, 8.366, 19.218], [6.71, 3.342, 15.586], [1.532, 10.212, 16.096], [8.275, 7.915, 18.033], [5.487, 10.054, 14.716], [6.164, 0.361, 12.87], [7.629, 7.125, 12.522], [8.142, 0.15, 17.643], [4.574, 5.548, 14.669], [7.878, 0.075, 11.769], [8.562, 6.386, 14.206], [0.618, 3.764, 13.637], [9.704, 2.836, 17.898], [7.422, 1.622, 14.195], [6.135, 9.054, 16.914], [3.444, 8.687, 13.986], [5.031, 7.457, 15.166], [6.343, 6.513, 17.189], [0.014, 9.4, 17.456], [0.771, 8.131, 20.089], [10.054, 2.082, 13.344], [5.429, 1.956, 16.333]]}, "run_times": ["melt and quench of 2 cells with the learned potential PET-MAD, 64 runs (165 atoms): 2,110 to 6,546 s each on 4 vCPUs (AMD EPYC, Intel Xeon).", "r²SCAN relaxation, 128 runs (165 atoms): 109 to 1,124 s each on 16 vCPUs (AMD EPYC, Intel Xeon).", "HSE06 single point, 4 runs (165 atoms): 453 to 757 s each on 16 vCPUs (AMD EPYC)."]}